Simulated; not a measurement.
{"formula": "LaMgPt", "space_group": "P-62m", "property": "surface energy and work function", "of": {"face": "(1 1 -2 0)", "terminations": ["2 Mg, with 3 Pt at 0.89 Å beneath it as cut", "Mg, with 2 La at 0.20 Å beneath it as cut"]}, "method": {"name": "r²SCAN on a slab", "program": "dft", "known_error": "In our r²SCAN tests, work functions were 0.2 eV too low on average and up to 0.7 (37 faces of 16 crystals), and five elements' mean surface energies within 21% of measurement; compounds' are untested."}, "notes": ["The surface stress is rough: in our test on one face of a metal, it went from 0.8 to 1.9 N/m with the mesh and the thickness.", "The cut breaks 18.1 La–Mg (3.40 to 3.46 Å), 9.0 La–Pt (3.11 to 3.19 Å), 7.2 La–La (3.98 Å) and 7.2 Mg–Pt (3.01 Å) bonds per nm², for the two new faces together.", "The slab's two sides differ, so its energy and stress are their means, and any pair of numbers is in the order of the terminations.", "The slab is bare and stoichiometric. A learned potential (PET-OMat) chose its cut and starting positions, from which r²SCAN relaxed it, with its middle held. A reconstruction may have been missed, and no other thickness was tried.", "The values leave out spin–orbit coupling."], "structure": {"cell": {"a": 7.653, "c": 4.175}, "sites": [["La", "3f", 0.4162, 0, 0], ["Mg", "3g", 0.7664, 0, 0.5], ["Pt", "1a", 0, 0, 0], ["Pt", "2d", "1/3", "2/3", 0.5]], "relaxed_in": "r²SCAN", "starting_structure": "a calculated one from the Open Quantum Materials Database", "slab": {"atoms": 27, "thickness_A": 11.5, "surface_cell": {"a": 4.17, "b": 13.26, "gamma": 90.0}}}, "values": {"mean_surface_energy_J_per_m2": 0.92, "work_function_eV": [3.33, 2.77], "mean_tensile_surface_stress_averaged_over_directions_N_per_m": 1.1, "outer_atoms_move_out_from_slab_middle_A": [{"Mg": -0.04}, {"Mg": -0.08}]}, "ground_state": {"method": "r²SCAN", "program": "dft", "energy_above_hull_meV_per_atom": 0, "magnetic_order": "none"}, "notes_on_the_results": {"notes": ["Another cut of this face gives 0.98 J/m², as the mean of its two sides."]}, "run_times": {"this_property": ["The learned potential PET-OMat, first guess at the structure, which DFT may not use (9 atoms): 7 s on 4 vCPUs (AMD EPYC).", "The learned potential PET-OMat, screening and relaxations of candidate slabs, 3 runs (at most 112 atoms): from 24 s (1 face) to 2.4 min (10 faces) on 16 vCPUs (AMD EPYC), summing to 3.4 min.", "r²SCAN relaxation in a fixed cell, 4 runs (cell with vacuum): from 27 s (27 atoms, 25 k-points, 4 steps) to 10 min (54 atoms, 18 k-points, 10 steps) on 16 vCPUs (Intel Xeon), summing to 13 min.", "r²SCAN single point, 5 runs: from 42 s (27 atoms, 64 k-points, cell with vacuum) to 6.6 min (54 atoms, 39 k-points, cell with vacuum) on 16 vCPUs (Intel Xeon), summing to 12 min.", "r²SCAN single point, 3 runs (9 atoms): from 42 s (1,024 k-points) to 2.3 min (1,040 k-points) on 4 vCPUs (Intel Xeon), summing to 5.2 min.", "Together these used 7.7 vCPU-hours.", "These runs were for 4 cuts of its faces together."]}}